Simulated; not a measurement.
{"formula": "BaPd(PO4)2", "space_group": "C2/m", "property": "effective masses", "method": {"name": "r²SCAN without spin–orbit coupling or phonons, as the bare bands' conductivity masses, averaged over each edge's carriers at 300 K", "program": "The DFT code and BoltzTraP2 26.3.1"}, "notes": ["A carrier's mass is the harmonic mean over directions.", "The distance to the next band is the least at one k-point, among the states within 0.1 eV of the edge.", "Values are capped at 50 mₑ. A heavier mass is only rough, and the interpolation's noise can make it far too light.", "Coordinates of k are in the reciprocal axes of the conventional cell.", "The remaining notes are on the crystal's structure and ground state.", "In our tests on compounds of Rh, Ir, Pd, Pt or Au with oxygen or a halogen, the gap in r²SCAN was typically 30 to 50% narrower than HSE06's, which may itself be too wide."], "caution": "Some of these results are doubtful; see the notes after them.", "structure": {"cell": {"a": 7.972, "b": 5.216, "c": 7.779, "beta": 95.59}, "sites": [["Ba", "2a", 0, 0, 0], ["Pd", "2c", 0, 0, 0.5], ["P", "4i", 0.3747, 0, 0.6963], ["O", "4i", 0.2471, 0, 0.5371], ["O", "4i", 0.3152, 0, 0.8753], ["O", "8j", 0.0098, 0.2577, 0.3118]], "relaxed_in": "r²SCAN", "starting_structure": "a calculated one from the Open Quantum Materials Database"}, "values": {"electron_mass_mₑ": 1.9, "electron_masses_by_direction_mₑ": {"along b": 0.87, "at 2° from [10−1]": 3.0, "at 3° from [101]": 17}, "electron_density_of_states_mass_mₑ": 4.4, "effective_density_of_conduction_states_at_300_K_per_cm3": 2.3e+20, "conduction_bottom_at": "zone-boundary point k = (0.5, 0.5, 0)", "distance_to_the_next_conduction_band_eV": 0.49, "hole_mass_mₑ": 4.0, "hole_masses_by_direction_mₑ": {"along b": 2.0, "along a": 4.1, "normal to the ab plane": "over 50"}, "hole_density_of_states_mass_mₑ": 6.5, "effective_density_of_valence_states_at_300_K_per_cm3": 4.2e+20, "valence_top_at": "zone-boundary point k = (1, 0, 0)", "distance_to_the_next_valence_band_eV": 0.58}, "ground_state": {"method": "r²SCAN", "program": "dft", "energy_above_hull_meV_per_atom": 2, "magnetic_order": "none"}, "notes_on_the_results": {"notes": ["Holes, whose edge lies at the zone-boundary point k = (1, 0, 0): 1.97 mₑ along b, 4.11 along a and 580 normal to the ab plane, with a harmonic mean of 3.99. Their density-of-states mass, with all bands and valleys, is 6.55 mₑ. At the edge's own wavevector, the next band lies 0.72 eV lower. Among the states within 0.1 eV of the edge, that vertical distance falls to about 0.58 eV.", "The gap of these bands, 1.29 eV, is well under HSE06's with spin–orbit coupling, 2.62, so their edges may be other states than the real ones, or have other shapes."], "on_the_method": {"known_error": "We have no test on bands as narrow as its holes', whose masses depend strongly on the functional, and whose real carriers often hop as small polarons."}}, "run_times": {"this_property": ["r²SCAN single point with band energies, 5 runs (12 atoms, 64 k-points): from 12 s (bands at 320 k-points) to 17 s (bands at 305 k-points) on 16 vCPUs (AMD EPYC), summing to 74 s.", "r²SCAN single point with band energies (12 atoms, 64 k-points, bands at 1 k-point): 10 s on 4 vCPUs (AMD EPYC).", "BoltzTraP2, band interpolation and Boltzmann transport (12 atoms, 4 bands, 637 irreducible k-points): 7 s on 4 vCPUs (Intel Xeon).", "Together these used 21 vCPU-minutes."]}}